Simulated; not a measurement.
{"material": "amorphous Si₉₀B₁₀ oxynitride with 81% N", "family": "silicate glasses and oxynitrides", "design": {"base": "Si", "second": "B", "second_percent": 10, "third": null, "third_percent": 0, "fourth": null, "fourth_percent": 0, "nitrogen": 81}, "nominal_atomic_percent": {"B": 4.19, "N": 47.08, "O": 11.04, "Si": 37.69}, "method": "One cell of this glass, which learned potentials quenched from the melt and DFT then relaxed. One cell's values scatter about the glass's. Springs kept the hot anions from pairing. So fast a quench leaves more disorder than a real glass has, and the composition may really crystallise or unmix. VASP then calculated the cells in r²SCAN+rVV10 at one k-point, without spin. A cell counts as relaxed if no force is over 0.15 eV/Å. A learned potential proposes how the ions follow a strain or a field, and directions in which it slides are pinned. That can leave one cell's modulus a fifth too high. The moduli are Voigt's averages, an upper bound. Neighbours are counted within 1.32 times the cation's usual distance to its three nearest anions, and their means are over the cations. The mean bond length averages each kind of bond's median. The formation energy is from the elements' crystals and molecules, whose runs had their own cutoff and k-meshes, with no correction. The electrons' responses are plain r²SCAN's. The spectrum is of independent electrons on a finer mesh, with the empty bands raised by HSE06's shift. Tauc's line is fitted where α is 30,000 to 200,000 per cm, and no gap is given where it ends well below the cells' lowest transitions. The index is at 633 nm, from ε∞ in a finite field, with that spectrum's dispersion.", "check_against_measurements": {"summary": "Against measurements on dense films and bulk glasses of oxides and oxynitrides, this method's mean error, and its root-mean-square error in a change, were: density 1% low and 5% (45 cases); Young's modulus 18% low and 21% (29 cases); index 1% high and 3% (34 cases); dielectric constant κ 3% low and 37% (76 cases); Tauc gap 13% low and 23% (31 cases, and 1 with no value). Over amorphous materials of all sorts, they were 1% high and 2% for 50 bond lengths, and 1% high and 13% for 53 coordination numbers. No formation energy or thermal conductivity was compared.", "properties": {"density": {"bar": "met", "least_change_taken_as_resolved": "12%"}, "Young's modulus": {"bar": "missed, with an error in a change of 21% (23% among films), against a bar of 11% and 64% for predicting no change", "least_change_taken_as_resolved": "26%"}, "refractive index": {"bar": "missed, with an error in a change of 4.1% among films, against a bar of 3.5% and 19% for predicting no change", "least_change_taken_as_resolved": "7%"}, "dielectric constant κ": {"bar": "missed, with an error in a change of 37% (45% among films), against a bar of 15% and 90% for predicting no change", "least_change_taken_as_resolved": "45%"}, "Tauc gap": {"bar": "missed, with an error in a change of 23%, against a bar of 9% and 39% for predicting no change", "least_change_taken_as_resolved": "26%"}, "mean bond length": {"bar": "missed, with an error in a change of 2.7% among films, against a bar of 2% and 22% for predicting no change", "least_change_taken_as_resolved": "4%"}, "mean coordination number": {"bar": "missed, with an error in a change of 13% (15% among films), against a bar of 10% and 69% for predicting no change", "least_change_taken_as_resolved": "17%"}}}, "caution": "Some of these results are doubtful; see the notes after them.", "atoms_in_the_cell": {"B": 4, "N": 46, "O": 11, "Si": 37}, "density_g_per_cm3": 3.03, "youngs_modulus_gpa": 240.202, "mean_coordination": 3.927, "mean_bond_length_angstrom": 1.707, "formation_energy_ev_per_atom": -1.364, "static_dielectric_constant": 8.046, "refractive_index": 1.975, "tauc_gap_ev": 4.692, "bulk_modulus_gpa": 160.3, "shear_modulus_gpa": 96.061, "electronic_dielectric_constant": 3.798, "hse06_gap_between_levels_at_gamma_ev": 4.131, "failures": [], "structure_from_the_learned_potential": {"cubic_cell_side_angstrom": 10.144, "positions_angstrom": {"B": [[1.887, 7.722, 5.784], [4.1, 5.15, 7.462], [2.902, 7.266, 8.028], [9.244, 8.478, 7.886]], "N": [[7.018, 5.12, 2.425], [3.912, 6.37, 8.027], [4.075, 6.809, 4.25], [5.499, 1.004, 9.49], [4.686, 4.687, 0.815], [9.243, 0.481, 2.709], [9.627, 5.441, 3.208], [6.046, 8.53, 9.394], [2.696, 6.427, 1.905], [4.1, 9.83, 1.128], [6.812, 10.13, 1.562], [4.199, 4.215, 3.441], [2.791, 10.134, 8.773], [8.675, 6.15, 5.506], [4.851, 9.56, 3.989], [2.425, 4.757, 9.795], [5.798, 7.717, 2.151], [8.36, 7.859, 1.542], [4.915, 10.074, 6.892], [0.306, 6.143, 0.682], [9.228, 3.546, 1.763], [8.792, 7.644, 8.96], [1.296, 7.168, 4.692], [0.53, 9.038, 0.637], [2.561, 8.204, 6.828], [0.331, 3.352, 9.69], [8.735, 8.551, 6.509], [1.883, 3.886, 2.007], [0.878, 2.068, 4.096], [9.017, 1.077, 0.151], [0.074, 9.623, 8.202], [5.958, 2.66, 1.842], [5.427, 2.07, 4.678], [1.314, 1.537, 1.3], [6.152, 4.777, 5.442], [3.418, 1.583, 3.002], [3.47, 4.738, 6.162], [7.307, 3.086, 9.888], [1.45, 2.667, 6.863], [9.563, 0.909, 5.611], [3.306, 2.457, 9.966], [9.108, 2.341, 7.936], [8.131, 2.997, 4.267], [2.024, 7.54, 9.164], [6.94, 5.942, 0.085], [7.626, 0.273, 7.89]], "O": [[8.39, 8.592, 3.893], [6.457, 7.546, 4.974], [7.962, 4.586, 7.599], [2.509, 8.912, 3.127], [6.692, 2.539, 6.834], [4.745, 4.103, 8.185], [0.817, 4.894, 7.496], [6.729, 6.732, 7.438], [2.352, 0.43, 5.891], [7.074, 0.191, 5.258], [1.044, 4.633, 5.002]], "Si": [[7.328, 5.569, 6.469], [0.046, 0.447, 1.27], [4.81, 2.598, 3.171], [7.098, 6.668, 1.629], [6.359, 4.334, 0.966], [1.083, 1.453, 5.715], [5.64, 8.995, 0.928], [5.461, 0.424, 5.253], [6.65, 3.091, 5.286], [8.334, 4.256, 3.068], [1.945, 6.283, 0.191], [9.334, 1.626, 4.042], [3.935, 4.052, 9.589], [0.04, 5.86, 4.715], [0.35, 3.374, 8.001], [6.028, 9.974, 8.347], [1.861, 4.27, 6.338], [6.5, 1.508, 0.721], [5.344, 7.9, 3.837], [3.817, 0.828, 9.93], [8.098, 9.34, 2.456], [9.096, 0.734, 8.637], [8.296, 0.033, 6.295], [1.857, 2.235, 2.754], [1.41, 9.149, 9.269], [4.489, 5.169, 4.846], [7.062, 7.117, 8.998], [8.072, 7.733, 5.198], [7.583, 3.088, 8.067], [9.587, 7.632, 0.412], [1.805, 3.097, 0.343], [3.189, 9.849, 7.101], [9.026, 2.807, 0.263], [3.673, 10.035, 2.788], [0.262, 4.853, 1.828], [3.468, 4.877, 2.022], [2.62, 7.301, 3.38]]}}, "structure_relaxed_by_dft": {"cubic_cell_side_angstrom": 10.14, "positions_angstrom": {"B": [[1.906, 7.719, 5.771], [4.123, 5.162, 7.461], [2.948, 7.255, 8.026], [9.234, 8.464, 7.88]], "N": [[7.018, 5.123, 2.439], [3.966, 6.371, 8.057], [4.066, 6.809, 4.241], [5.495, 1.001, 9.487], [4.69, 4.68, 0.805], [9.246, 0.472, 2.705], [9.63, 5.444, 3.204], [6.053, 8.526, 9.393], [2.704, 6.43, 1.891], [4.096, 9.834, 1.127], [6.817, 10.132, 1.551], [4.188, 4.222, 3.437], [2.789, 10.125, 8.764], [8.66, 6.145, 5.503], [4.846, 9.565, 3.985], [2.428, 4.742, 9.796], [5.797, 7.724, 2.155], [8.358, 7.857, 1.541], [4.915, 10.076, 6.887], [0.314, 6.134, 0.679], [9.218, 3.542, 1.771], [8.789, 7.629, 8.956], [1.298, 7.168, 4.682], [0.537, 9.022, 0.629], [2.593, 8.189, 6.817], [0.322, 3.36, 9.694], [8.722, 8.547, 6.507], [1.873, 3.89, 2.006], [0.877, 2.064, 4.092], [9.039, 1.072, 0.146], [0.072, 9.613, 8.192], [5.957, 2.663, 1.854], [5.417, 2.075, 4.683], [1.319, 1.536, 1.299], [6.135, 4.772, 5.447], [3.413, 1.59, 3.002], [3.451, 4.765, 6.171], [7.296, 3.074, 9.891], [1.434, 2.667, 6.865], [9.558, 0.913, 5.604], [3.305, 2.454, 9.959], [9.101, 2.343, 7.931], [8.12, 2.992, 4.272], [2.046, 7.529, 9.151], [6.94, 5.934, 0.099], [7.623, 0.271, 7.883]], "O": [[8.373, 8.588, 3.893], [6.441, 7.541, 4.978], [7.949, 4.584, 7.605], [2.504, 8.911, 3.117], [6.69, 2.528, 6.839], [4.756, 4.086, 8.169], [0.811, 4.904, 7.498], [6.72, 6.732, 7.44], [2.347, 0.432, 5.886], [7.071, 0.199, 5.249], [1.027, 4.626, 5.004]], "Si": [[7.314, 5.567, 6.471], [0.061, 0.436, 1.266], [4.803, 2.605, 3.176], [7.097, 6.669, 1.641], [6.36, 4.335, 0.976], [1.072, 1.455, 5.711], [5.636, 8.994, 0.923], [5.456, 0.43, 5.25], [6.643, 3.089, 5.294], [8.334, 4.259, 3.081], [1.956, 6.277, 0.186], [9.326, 1.623, 4.031], [3.939, 4.045, 9.573], [0.034, 5.867, 4.714], [0.336, 3.385, 8.001], [6.027, 9.969, 8.342], [1.851, 4.268, 6.338], [6.476, 1.507, 0.729], [5.335, 7.902, 3.836], [3.812, 0.826, 9.92], [8.093, 9.335, 2.455], [9.095, 0.734, 8.633], [8.292, 0.037, 6.285], [1.856, 2.24, 2.752], [1.408, 9.131, 9.25], [4.477, 5.174, 4.845], [7.06, 7.109, 9.001], [8.059, 7.73, 5.201], [7.577, 3.083, 8.072], [9.584, 7.616, 0.407], [1.807, 3.1, 0.339], [3.192, 9.843, 7.092], [9.018, 2.796, 0.274], [3.665, 10.038, 2.787], [0.262, 4.844, 1.826], [3.472, 4.877, 2.006], [2.614, 7.297, 3.37]]}}, "notes_on_the_results": {"known_limit": "Over the 6 cells of amorphous Si₉₀B₁₀ oxynitride with 81% N, 2 of the 25 B atoms have only two neighbours. The learned potential's fast quench often leaves such atoms, so boron's coordination here, and the properties that depend on it, needn't be a real glass's."}, "run_times": ["melt and quench on the learned potential PET-MAD-S 1.6 (with VASP's single points, to correct its pressure), 6 runs (98 to 100 atoms): 6,317 to 10,569 s each on 4 vCPUs (AMD EPYC, Intel Xeon).", "r²SCAN+rVV10 relaxation in VASP, 6 runs (98 to 100 atoms): 208 to 332 s each on 16 vCPUs (AMD EPYC, Intel Xeon).", "r²SCAN response to a field in VASP, 4 runs (98 atoms): 347 to 963 s each on 16 vCPUs (AMD EPYC, Intel Xeon).", "r²SCAN+rVV10 force constants in VASP, 4 runs (98 atoms): 345 to 566 s each on 16 vCPUs (AMD EPYC, Intel Xeon).", "r²SCAN+rVV10 elastic constants in VASP, 6 runs (98 to 100 atoms): 621 to 816 s each on 16 vCPUs (AMD EPYC).", "HSE06 levels in VASP, 4 runs (98 atoms): 80 to 116 s each on 16 vCPUs (AMD EPYC).", "r²SCAN optical spectrum in VASP, 4 runs (98 atoms): 400 to 654 s each on 16 vCPUs (AMD EPYC)."]}